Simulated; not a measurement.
{"material": "amorphous SiO₂/largely crystalline HfO₂ with an oxide layer of 75% Sr and 25% In", "family": "dipole layers between amorphous silica and largely crystalline hafnia", "design": {"dopant": "Sr", "codopant": "In", "share": 25}, "added_cations_1e14_per_cm2": {"In": 1.81, "Sr": 5.44}, "method": "Learned potentials made this structure. NEP89 quenched the two films, and PET-MAD relaxed them, and then, with every mass set to 25 u, melted the middle of the stack at 5000 K, held it at 3200 K for 4.5 ps, cooled it to 1400 K in 9 ps and then to 100 K, and relaxed it. r²SCAN at 500 eV (PAW, Γ point, dipole correction) then relaxed it for up to 12 steps, towards 0.12 eV/Å. Atoms tagged 0 stayed where the potentials put them, and those tagged 2 moved as one body. The undoped stacks' and crystalline oxides' values were calculated beforehand in the DFT code, with the same PAW files. A threshold shift is the vacuum step of a blank, which is the same stack with a layer of HfO₂, less this stack's.", "check_against_measurements": "This method missed its check: for six elements, differences between mean shifts were 0.32 V off, where 0.25 was allowed and predicting no change gives 0.44. That supports a large change's direction, and not its size. The other quantities are unchecked. No measured shift was compared for In. Measured with Sr alone, in other stacks: the most negative of five caps of unknown dose (Kirsch et al., Applied Physics Letters, 2008), whose shifts were 0.25 to 0.6 V in size (Sivasubramani et al., VLSI Symposium 2007).", "limits": "There is no silicon channel, gate metal or fixed charge, and the layer was put at the interface by hand. The potentials have no explicit long-range electrostatics. PET-MAD's energies favour large dipoles more than r²SCAN's do, so it probably exaggerates differences between layers. The slab's free faces can set its gap. The melt's height is fixed by an assumed volume for each oxide, which the added thickness mostly repeats.", "note": "This is one small glass. Its step scatters from glass to glass by 0.6 to 1.2 V, depending on the layer, so only the mean of many is a prediction. A state's shares are as the DFT code divides it among the atoms, and another division would give other shares.", "zero_of_the_shifts": "The blank only adds HfO₂ to HfO₂, which should shift nothing, yet its vacuum step lies 0.26 ± 0.05 V from that of the stack with no layer, for an unknown cause. So the zero of these shifts is unsure by about that much, and those from the blank were mostly more negative than the measured ones.", "threshold_shift_of_all_cells_V": {"mean": -1.067, "standard_error": 0.08, "cells": 127, "mean_from_the_stack_with_no_layer": -0.805}, "r2SCAN": {"vacuum_step_hafnia_less_silica_eV": 1.502, "slab_gap_eV": 2.671, "highest_filled_state_shares": {"Si": 0.0, "O": 0.95, "Hf": 0.04, "Sr": 0.0, "In": 0.0}, "lowest_empty_state_shares": {"Si": 0.3, "O": 0.66, "Hf": 0.0, "Sr": 0.02, "In": 0.01}, "threshold_shift_V": -3.128, "largest_force_left_eV_per_angstrom": 0.115, "dopants": {"In": {"effective_coordination_number": 4.32, "oxygen_bond_angstrom": 2.09, "share_of_its_oxygens_on_Si": 0.14, "share_of_its_oxygens_on_Hf": 0.57}, "Sr": {"effective_coordination_number": 5.32, "oxygen_bond_angstrom": 2.509, "share_of_its_oxygens_on_Si": 0.63, "share_of_its_oxygens_on_Hf": 0.48}}, "Si_O_Si_bridges": 42, "oxygens_on_one_Si": 12, "O_O_bonds": 0}, "structure_from_the_learned_potentials": {"cell_angstrom": [10.5, 10.5, 29.0], "elements": "Si Si O O Si O O Si O Si Si Si O O O O Si Si O O O O Si O O O O O Si O Si O O O O O Si O Si O Si O O O O O O O O O Si O Si Si Si Si O Si O O O O O Si Si O O O O O O Si O O O O O O Hf O O O O O Hf O O Hf O Hf O O Hf O O O Hf Hf O Hf Hf O O Hf O O O O Hf Hf O Hf Hf Hf O O O O Hf O O O O O O O Hf O Hf Hf O O Hf O O O O Hf Hf Hf O Hf O O O Sr O Sr Sr Sr O O In O Sr O In O O O Sr", "tags": "10011110111001011101001010100101101010011100011111101000111000010011101011221221211222222111112112122221121222212121111222111111212221212121112211111111111111111", "positions_angstrom": [[6.27, 3.244, 11.95], [10.06, 7.42, 6.272], [2.42, 7.739, 7.41], [3.699, 7.665, 9.559], [8.751, 1.603, 11.512], [0.725, 3.456, 9.465], [6.022, 6.24, 9.54], [6.4, 3.985, 6.818], [6.199, 10.312, 10.873], [3.309, 1.956, 11.593], [8.76, 2.657, 16.492], [7.18, 6.887, 5.965], [9.618, 8.591, 7.323], [3.488, 0.918, 12.802], [2.889, 2.609, 8.334], [0.792, 9.86, 10.276], [0.695, 3.534, 11.101], [7.315, 5.114, 9.477], [6.654, 5.325, 5.875], [0.368, 4.969, 11.601], [2.307, 5.9, 5.614], [6.117, 7.909, 5.235], [4.513, 6.34, 10.177], [0.992, 3.598, 6.808], [4.019, 4.776, 9.901], [8.722, 7.001, 5.406], [9.919, 8.285, 11.844], [6.251, 1.048, 8.382], [8.091, 9.01, 7.688], [6.874, 4.089, 10.712], [3.432, 8.661, 8.26], [2.695, 1.091, 10.352], [1.257, 10.044, 12.969], [0.709, 1.144, 8.255], [6.17, 4.035, 13.379], [4.889, 4.062, 7.387], [6.258, 3.298, 14.928], [2.571, 5.163, 8.088], [4.986, 8.916, 5.86], [2.015, 7.1, 12.088], [1.722, 0.312, 9.317], [9.327, 0.196, 12.075], [0.806, 8.001, 5.367], [0.138, 6.085, 7.032], [6.625, 2.439, 6.237], [10.119, 3.505, 16.541], [2.017, 2.694, 18.092], [5.953, 4.417, 16.035], [8.221, 1.445, 9.994], [8.563, 6.014, 9.834], [3.384, 7.313, 12.831], [2.778, 10.134, 8.253], [0.141, 9.732, 11.824], [1.266, 2.675, 8.143], [3.678, 4.028, 8.454], [6.469, 0.862, 6.757], [4.634, 6.75, 11.763], [2.748, 10.218, 13.65], [7.826, 2.88, 15.152], [7.447, 4.266, 8.017], [7.717, 10.283, 6.701], [4.834, 8.659, 7.466], [3.55, 8.438, 5.173], [7.021, 0.388, 9.661], [1.484, 5.181, 6.863], [7.299, 7.582, 7.451], [2.136, 3.071, 11.813], [7.897, 9.527, 9.179], [7.388, 2.057, 12.32], [5.354, 0.035, 5.832], [3.69, 8.921, 13.208], [2.321, 7.546, 5.795], [1.715, 8.028, 16.386], [9.087, 1.084, 16.58], [3.634, 4.301, 23.776], [6.08, 7.795, 23.824], [6.228, 10.419, 15.878], [6.399, 6.043, 22.012], [7.516, 0.795, 22.291], [2.41, 4.32, 20.197], [3.679, 6.04, 21.815], [8.152, 7.73, 20.144], [9.851, 6.444, 14.755], [8.933, 9.543, 21.815], [7.517, 4.294, 22.298], [8.887, 7.796, 23.772], [3.633, 0.796, 23.767], [2.268, 7.792, 22.293], [6.075, 0.791, 23.816], [0.981, 4.441, 17.816], [7.586, 0.86, 20.223], [4.853, 4.16, 19.756], [8.65, 9.695, 19.628], [1.949, 5.014, 16.072], [8.881, 0.797, 23.768], [4.852, 2.302, 17.902], [3.077, 6.664, 16.468], [10.181, 6.043, 23.401], [2.46, 7.877, 20.176], [2.268, 4.294, 22.298], [4.933, 9.541, 23.395], [6.398, 2.545, 22.009], [1.153, 9.544, 22.014], [6.091, 4.185, 18.188], [7.103, 8.266, 13.233], [6.078, 4.29, 23.827], [9.628, 9.16, 17.914], [8.927, 2.548, 21.815], [4.93, 6.042, 23.403], [2.265, 0.795, 22.296], [3.678, 2.551, 21.817], [8.825, 5.812, 19.586], [7.52, 7.793, 22.297], [3.403, 2.631, 19.522], [1.149, 6.043, 22.006], [2.799, 0.768, 20.175], [5.21, 2.089, 14.89], [7.851, 2.964, 17.857], [8.909, 2.456, 19.71], [8.885, 4.301, 23.773], [3.681, 9.541, 21.811], [1.148, 2.544, 22.006], [7.275, 5.891, 18.274], [3.661, 10.159, 17.881], [4.986, 7.867, 19.53], [9.597, 9.323, 15.234], [3.65, 9.365, 19.731], [10.007, 0.832, 19.39], [10.18, 9.542, 23.402], [3.688, 5.977, 19.675], [0.83, 7.791, 23.823], [0.824, 0.795, 23.825], [4.93, 2.544, 23.402], [4.773, 5.819, 17.9], [0.828, 4.291, 23.823], [7.603, 4.199, 20.16], [3.637, 7.794, 23.766], [4.579, 0.798, 16.503], [10.179, 2.544, 23.4], [6.177, 7.585, 17.833], [10.124, 4.052, 19.458], [8.066, 9.779, 16.518], [6.404, 9.542, 22.004], [8.927, 6.045, 21.815], [10.018, 2.554, 11.625], [0.94, 0.338, 17.364], [4.852, 7.759, 16.355], [7.299, 7.945, 10.947], [5.966, 10.481, 13.348], [0.474, 6.764, 10.182], [2.968, 0.173, 15.175], [3.54, 6.478, 14.211], [9.034, 8.004, 13.808], [2.288, 6.047, 18.294], [1.162, 5.257, 13.878], [7.056, 9.464, 18.322], [10.192, 7.528, 16.558], [7.588, 7.791, 16.285], [10.09, 6.119, 18.055], [4.822, 2.599, 11.49], [6.094, 6.552, 14.653]]}, "structure_after_r2SCAN": {"cell_angstrom": [10.5, 10.5, 29.0], "elements": "Si Si O O Si O O Si O Si Si Si O O O O Si Si O O O O Si O O O O O Si O Si O O O O O Si O Si O Si O O O O O O O O O Si O Si Si Si Si O Si O O O O O Si Si O O O O O O Si O O O O O O Hf O O O O O Hf O O Hf O Hf O O Hf O O O Hf Hf O Hf Hf O O Hf O O O O Hf Hf O Hf Hf Hf O O O O Hf O O O O O O O Hf O Hf Hf O O Hf O O O O Hf Hf Hf O Hf O O O Sr O Sr Sr Sr O O In O Sr O In O O O Sr", "tags": "10011110111001011101001010100101101010011100011111101000111000010011101011221221211222222111112112122221121222212121111222111111212221212121112211111111111111111", "positions_angstrom": [[6.23, 3.14, 11.892], [10.06, 7.42, 6.272], [2.42, 7.739, 7.41], [3.732, 7.652, 9.528], [8.744, 1.512, 11.477], [0.714, 3.468, 9.446], [5.998, 6.186, 9.482], [6.4, 3.985, 6.818], [6.168, 10.263, 10.829], [3.271, 1.888, 11.578], [8.702, 2.416, 16.348], [7.18, 6.887, 5.965], [9.618, 8.591, 7.323], [3.432, 0.798, 12.733], [2.889, 2.609, 8.334], [0.738, 9.792, 10.214], [0.669, 3.465, 11.092], [7.286, 5.07, 9.482], [6.654, 5.325, 5.875], [0.238, 4.864, 11.612], [2.307, 5.9, 5.614], [6.117, 7.909, 5.235], [4.507, 6.312, 10.157], [0.992, 3.598, 6.808], [4.001, 4.751, 9.9], [8.722, 7.001, 5.406], [9.884, 8.164, 11.759], [6.251, 1.048, 8.382], [8.091, 9.01, 7.688], [6.814, 4.014, 10.658], [3.432, 8.661, 8.26], [2.627, 1.069, 10.326], [1.201, 9.936, 12.881], [0.709, 1.144, 8.255], [6.104, 3.908, 13.313], [4.889, 4.062, 7.387], [6.205, 3.098, 14.836], [2.571, 5.163, 8.088], [4.986, 8.916, 5.86], [2.054, 6.961, 11.918], [1.678, 0.272, 9.308], [9.247, 0.064, 11.996], [0.806, 8.001, 5.367], [0.138, 6.085, 7.032], [6.625, 2.439, 6.237], [10.058, 3.269, 16.423], [1.945, 2.384, 17.931], [5.876, 4.191, 15.947], [8.226, 1.407, 9.946], [8.53, 5.969, 9.837], [3.363, 7.186, 12.76], [2.778, 10.134, 8.253], [0.075, 9.616, 11.764], [1.266, 2.675, 8.143], [3.678, 4.028, 8.454], [6.469, 0.862, 6.757], [4.672, 6.711, 11.726], [2.683, 10.091, 13.574], [7.778, 2.679, 15.002], [7.447, 4.266, 8.017], [7.717, 10.283, 6.701], [4.834, 8.659, 7.466], [3.55, 8.438, 5.173], [7.011, 0.364, 9.652], [1.484, 5.181, 6.863], [7.299, 7.582, 7.451], [2.132, 3.047, 11.786], [7.892, 9.513, 9.168], [7.371, 1.977, 12.243], [5.354, 0.035, 5.832], [3.619, 8.793, 13.149], [2.321, 7.546, 5.795], [1.676, 7.703, 16.158], [9.025, 0.839, 16.396], [3.496, 3.995, 23.607], [5.941, 7.49, 23.654], [6.158, 10.194, 15.774], [6.261, 5.738, 21.842], [7.378, 0.49, 22.122], [2.266, 4.025, 19.99], [3.54, 5.734, 21.646], [8.023, 7.43, 19.949], [9.799, 6.181, 14.65], [8.794, 9.237, 21.646], [7.378, 3.989, 22.128], [8.748, 7.49, 23.603], [3.494, 0.49, 23.598], [2.129, 7.487, 22.124], [5.936, 0.485, 23.647], [0.932, 4.159, 17.744], [7.469, 0.566, 20.045], [4.737, 3.88, 19.651], [8.556, 9.41, 19.493], [1.988, 4.671, 15.971], [8.742, 0.492, 23.599], [4.788, 2.044, 17.796], [3.05, 6.357, 16.368], [10.042, 5.737, 23.231], [2.331, 7.584, 20.001], [2.129, 3.989, 22.128], [4.794, 9.235, 23.226], [6.26, 2.24, 21.84], [1.014, 9.238, 21.844], [6.019, 3.91, 18.118], [7.066, 8.112, 13.158], [5.94, 3.985, 23.658], [9.566, 8.9, 17.774], [8.788, 2.243, 21.646], [4.791, 5.736, 23.234], [2.126, 0.49, 22.127], [3.539, 2.246, 21.648], [8.732, 5.519, 19.429], [7.381, 7.487, 22.128], [3.307, 2.337, 19.39], [1.01, 5.737, 21.837], [2.652, 0.466, 19.994], [5.177, 1.874, 14.741], [7.759, 2.676, 17.69], [8.792, 2.154, 19.56], [8.746, 3.995, 23.604], [3.542, 9.235, 21.642], [1.009, 2.238, 21.837], [7.221, 5.608, 18.092], [3.622, 9.892, 17.727], [4.876, 7.59, 19.39], [9.568, 9.093, 15.098], [3.517, 9.071, 19.581], [9.904, 0.553, 19.256], [10.041, 9.237, 23.233], [3.588, 5.698, 19.54], [0.691, 7.485, 23.654], [0.685, 0.49, 23.656], [4.791, 2.238, 23.233], [4.708, 5.546, 17.809], [0.689, 3.986, 23.654], [7.468, 3.905, 19.966], [3.498, 7.488, 23.596], [4.507, 0.579, 16.408], [10.04, 2.238, 23.231], [6.132, 7.311, 17.739], [10.01, 3.748, 19.306], [8.015, 9.527, 16.388], [6.265, 9.236, 21.834], [8.788, 5.74, 21.646], [10.074, 2.378, 11.572], [0.876, 0.134, 17.272], [4.818, 7.465, 16.246], [7.272, 7.896, 10.901], [5.942, 10.337, 13.319], [0.43, 6.633, 10.182], [2.865, 0.041, 15.094], [3.499, 6.282, 14.084], [8.985, 7.745, 13.729], [2.198, 5.803, 18.149], [1.17, 5.051, 13.846], [6.988, 9.202, 18.168], [10.157, 7.275, 16.468], [7.543, 7.546, 16.143], [10.04, 5.856, 17.95], [4.788, 2.495, 11.413], [6.061, 6.33, 14.552]]}, "run_times": ["melt and quench of 2 cells with the learned potential PET-MAD, 64 runs (161 atoms): 3,834 to 8,552 s each on 4 vCPUs (AMD EPYC).", "r²SCAN relaxation, 128 runs (161 atoms): 103 to 1,333 s each on 16 vCPUs (AMD EPYC, Intel Xeon).", "HSE06 single point, 4 runs (161 atoms): 414 to 574 s each on 16 vCPUs (AMD EPYC)."]}